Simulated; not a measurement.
{"formula": "V8Ru", "space_group": "I4/mmm", "property": "Mössbauer parameters", "of": {"nucleus": "99Ru"}, "method": {"name": "r²SCAN", "program": "dft", "known_error": "In our tests its isomer shifts missed 11 measured ones by 0.06 mm/s on average, of a range of 1.9."}, "notes": ["The parameters are for atoms at rest. Velocities are for the γ ray of 89.4 keV. The coupling is eQVzz, for the excited level's tabulated quadrupole moment Q of +231 mb (Stone, IAEA, INDC(NDS)-0833, 2021).", "The isomer shift is against Ru metal, from the density at the nucleus by a straight line that is fitted to the measured shifts of 11 sites. Four of those are complex ions, which we calculated in salts of our own choice. We haven't compared this nucleus's calculated couplings with measured ones."], "values": {"sites": {"Ru": {"isomer_shift_mm_per_s": 0.21, "quadrupole_coupling_mm_per_s": 0.33, "Vzz_1e21_V_per_m2": 4.25, "asymmetry": 0, "Vzz_axis": "along c"}}}, "structure": {"cell": {"a": 8.951, "c": 2.962}, "sites": [["V", "8h", 0.3329, 0.3329, 0], ["V", "8i", 0.3349, 0, 0], ["Ru", "2a", 0, 0, 0]], "relaxed_in": "r²SCAN", "starting_structure": "a calculated one from the Open Quantum Materials Database"}, "ground_state": {"method": "r²SCAN", "program": "dft", "energy_above_hull_meV_per_atom": 3, "magnetic_order": "none"}, "notes_on_the_results": {"notes": ["By Löwdin's projections, Ru's d orbitals hold 7.38 electrons, and dxy + dx²−y² − (dxz + dyz)/2 − dz² is +0.03, with z along the axis of Vzz. These counts move charge from anions to cations, so they compare only between sites with like neighbours, and to about 0.03 electron. A positive imbalance makes Vzz more positive, but uneven p orbitals, which aren't counted, often outweigh it."]}, "run_times": {"this_property": ["r²SCAN single point with electric field gradients (9 atoms, 3,645 k-points): 13 s on 16 vCPUs (AMD EPYC).", "r²SCAN single point with electric field gradients (9 atoms, 1,500 k-points): 22 s on 4 vCPUs (AMD EPYC).", "r²SCAN single point (9 atoms, 768 k-points): 21 s on 4 vCPUs (AMD EPYC).", "Together these used 6.3 vCPU-minutes."]}}